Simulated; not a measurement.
{"formula": "LiGaAs2O7", "space_group": "C2", "property": "surface energy and band edges", "of": {"face": "(0 0 1)", "termination": "half a plane of LiGa, with O at 0.76 Å beneath it as cut"}, "method": {"name": "r²SCAN on a slab, with HSE06 for the band edges that are marked so", "program": "dft", "known_error": "In our tests on ten faces, ionisation energies were on average 0.4 eV off in HSE06 and 0.8 in r²SCAN, and up to 1.1 and 1.7 too low (MgO), and seven faces' affinities 0.3 and 0.4 eV off on average, and up to 0.9 and 1.2; the surface energy is untested."}, "notes": ["The band edges are the crystal's own, and leave out the face's states in the gap.", "The cut leaves half of one plane on each side, and a face that ends in a whole plane can have very different values.", "The slab is bare and stoichiometric. A learned potential (PET-OMat) chose its cut and starting positions, from which r²SCAN relaxed it, with its middle held. A reconstruction may have been missed.", "The remaining notes are on the crystal's structure and ground state.", "The gap in r²SCAN is typically 20 to 30% too narrow, by our tests."], "caution": "Some of these results are doubtful; see the notes after them.", "values": {"surface_energy_J_per_m2": 0.97, "ionisation_energy_eV": 8.82, "electron_affinity_eV": 5.04, "ionisation_energy_hse06_eV": 9.76, "electron_affinity_hse06_eV": 4.73, "gap_at_face_eV": 2.95, "filled_surface_states_above_valence_top_eV": 0.82, "tensile_surface_stress_averaged_over_directions_N_per_m": -1.6, "outer_atoms_move_out_from_slab_middle_A": {"Li": -0.71, "Ga": -1.74}}, "structure": {"cell": {"a": 6.654, "b": 8.191, "c": 4.703, "beta": 104.17}, "sites": [["Li", "2a", 0, 0, 0], ["Ga", "2a", 0, 0.3752, 0], ["As", "4c", 0.2151, 0.7152, 0.4065], ["O", "2b", 0, 0.8014, 0.5], ["O", "4c", 0.1067, 0.1946, 0.2736], ["O", "4c", 0.1631, 0.5308, 0.2633], ["O", "4c", 0.25, 0.3578, 0.8336]], "relaxed_in": "r²SCAN", "starting_structure": "a calculated one from the Materials Project", "slab": {"atoms": 110, "thickness_A": 22.8, "surface_cell": {"a": 6.65, "b": 8.19, "gamma": 90.0}}}, "ground_state": {"method": "r²SCAN", "program": "dft", "energy_above_hull_meV_per_atom": 0, "magnetic_order": "none"}, "notes_on_the_results": {"notes": ["Relaxing forms new As–O bonds of 1.78 Å.", "It moves Ga atoms by up to 1.9 Å, so the values are of a face that has rearranged, and may no longer end as it was cut.", "The cut breaks 11.0 Ga–O (1.92 to 2.01 Å) and 7.3 Li–O (2.02 to 2.06 Å) bonds per nm², besides 7.3 Li–O (2.83 to 2.86 Å) contacts, for the two new faces together."]}, "run_times": {"this_property": ["The learned potential PET-OMat, first guess at the structure, which DFT may not use (11 atoms): 12 s on 4 vCPUs (AMD EPYC).", "The learned potential PET-OMat, screening and relaxations of candidate slabs, 4 runs (at most 128 atoms): from 2.1 min (1 face) to 20 min (14 faces) on 16 vCPUs, summing to 27 min.", "r²SCAN single point, 15 runs: from 15 s (33 atoms, 16 k-points, cell with vacuum) to 2.8 min (55 atoms, 99 k-points, cell with vacuum) on 16 vCPUs, summing to 14 min.", "r²SCAN single point, 5 runs: from 10 s (11 atoms, 90 k-points) to 30 s (66 atoms, 4 k-points, cell with vacuum) on 4 vCPUs (AMD EPYC), summing to 80 s.", "r²SCAN relaxation in a fixed cell, 7 runs (cell with vacuum): from 18 s (33 atoms, 12 k-points, 8 steps) to 4.1 min (121 atoms, 6 k-points, 16 steps) on 16 vCPUs, summing to 9.3 min.", "r²SCAN single point with band energies, 3 runs (cell with vacuum): from 1.7 min (110 atoms, 12 k-points, bands at 16 k-points) to 2.9 min (121 atoms, 6 k-points, bands at 17 k-points) on 16 vCPUs (AMD EPYC), summing to 6.8 min.", "r²SCAN single point with band energies, 2 runs (11 atoms, bands at 1 k-point): 7 s (75 k-points) and 8 s (48 k-points) on 4 vCPUs (AMD EPYC).", "HSE06 single point with band energies (11 atoms, 48 k-points, bands at 3 k-points): 14 s on 16 vCPUs (AMD EPYC).", "HSE06 single point (66 atoms, 4 k-points, cell with vacuum): 68 s on 16 vCPUs (AMD EPYC).", "Together these used 16 vCPU-hours.", "These runs were for 5 cuts of its faces together."]}}